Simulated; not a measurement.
{"formula": "V5Cr4Au", "space_group": "P4/mmm", "property": "optical response and colour of a metal", "method": {"name": "r²SCAN", "program": "dft", "known_error": "In our tests on 21 metals, its reflectance near 633 nm missed the measured one by 4 percentage points in the median, but by 19 to 28 in copper, TiN and AuAl₂, and in an earlier test by 38 in VN."}, "notes": ["The spectrum is that of independent particles, without local fields or spin–orbit coupling. The free electrons' damping isn't calculated, but taken as 0.1 eV. The transitions between bands are smeared by 0.1 eV, and their lifetimes, which would smooth peaks and dips, are left out.", "A reflectance is a flat surface's at normal incidence, and the colour is that of its mirror reflection in daylight. They and ε are means over polarisations. The film is free-standing and has that mean ε, and the sunlight is AM1.5G. The sphere is far smaller than the wavelength, and a value for a range is a mean over photon energy. The dip is the lowest clear local minimum from 390 to 750 nm, and its place is only rough.", "These are the figures of the magnetic order that is given, and can change much with that order. The plasma energy and colour can be far off if the moments are false.", "The lowest plasmon is taken as the first energy at which ε₁ rises through zero with an ε₂ under 2, or under 5 if that zero is sharp. The strongest peak of energy loss can lie far higher. Over 8 eV ε₁ often grazes zero, so the plasmon can be many eV wide, and another zero could have counted. Its energy hasn't been tested against measurement.", "The remaining notes are on the crystal's structure and ground state.", "r²SCAN puts the magnetic metals Cr, Fe and Co too low in energy beside many of their compounds, so one that has been made can seem unstable, most of all where that element is among its competing phases.", "r²SCAN can give a metal moments that are too large, or that the real one lacks, and can choose the wrong order."], "structure": {"cell": {"a": 2.995, "c": 14.965}, "sites": [["V", "1a", 0, 0, 0], ["V", "2g", 0, 0, 0.1941], ["V", "2g", 0, 0, 0.3821], ["Cr", "2h", 0.5, 0.5, 0.0974], ["Cr", "2h", 0.5, 0.5, 0.2928], ["Au", "1d", 0.5, 0.5, 0.5]], "relaxed_in": "r²SCAN", "starting_structure": "a calculated one from the Alexandria database"}, "values": {"unscreened_plasma_energy_of_free_electrons_eV": 3.75, "least_unscreened_plasma_energy_over_polarisations_eV": 3.11, "polarisation_of_plasmon_and_onset": "across c", "lowest_plasmon_eV": 10.86, "interband_onset_eV": null, "reflectance_percent": {"450 nm": 59, "550 nm": 55, "633 nm": 50, "650 nm": 50}, "permittivity_at_633_nm": {"ε1": 13, "ε2": 22}, "dip_in_reflectance": {"wavelength_nm": 660, "reflectance_percent": 50}, "interband_ε2": {"0.5 eV": 81, "0.75 eV": 46, "1 eV": 34, "1.25 eV": 28, "1.5 eV": 21, "2 eV": 22, "3 eV": 28, "5 eV": 8.7}, "colour_CIELAB": {"L*": 79, "a*": -2, "b*": -4, "C*": 5}, "sunlight_absorbed_by_an_opaque_piece_percent": 42, "daylight_through_a_10_nm_film_percent": 15, "width_of_hyperbolic_range_eV": 0.0, "absorption_of_a_small_sphere_in_water_um2_per_um3": {"400 to 700 nm": 7.8, "700 to 1350 nm": 5.1}, "mean_interband_ε2_from_800_to_2500_nm": 38}, "ground_state": {"method": "r²SCAN", "program": "dft", "energy_above_hull_meV_per_atom": 67, "magnetic_order": "ferrimagnetic"}, "notes_on_the_results": {"notes": ["The free electrons' plasma energy is 3.75 eV (4.0 across c and 3.1 along c). The plasmon is given for light polarised across c, where the crystal conducts best. That polarisation's ε₁ first rises through zero at 1.21 eV, but with an ε₂ of 25 that is too damped to count as a plasmon. The lowest zero that is sharp, or has little loss, is the plasmon at 10.86 eV.", "Up to 8 eV, the mean ε₂ of the transitions between bands has a local peak of 32 at 2.8 eV. For light polarised across c, the ε₂ of the transitions between bands is already over 1 at 0.3 eV, the lowest energy that is looked at, so no onset is given. A clear window, in which it stays under 1 just above the plasmon, is looked for only where the plasmon lies under 5 eV.", "At 633 nm, depending on the polarisation, it reflects 51% across c and 47% along c, a contrast of 4 points.", "The absorption of a small sphere of it in water has no strong, clear peak between 0.5 and 5 eV, but rises to 45 μm² per μm³ by 5 eV. The sphere's plasmon needs ε₁ near −3.5 and a small ε₂.", "From 1.22 eV to 1.68 eV, ε₁ is negative for one polarisation and positive for another, and that is the widest of several such stretches. But to count as hyperbolic it has to be larger in size than ε₂ in both, and no such range is 0.05 eV wide. Within that stretch it comes nearest at 1.44 eV, where ε is 7.1 + 20i across c and −8.8 + 29i along c."]}, "run_times": {"this_property": ["r²SCAN single point with independent-particle optics (10 atoms, 676 k-points, 338-point k-mesh for the optics, 160 bands, k·p interpolation between the k-points, spin-polarised): 4.3 min on 4 vCPUs (AMD EPYC)."]}}